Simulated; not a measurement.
{"formula": "MnTa4Se8", "space_group": "P6_3/mmc", "property": "band gap", "method": {"name": "HSE06, without phonons or spin–orbit coupling", "program": "dft", "known_error": "In our tests HSE06 left no gap in two magnets that are measured to have one of about 1 eV or more."}, "notes": ["The calculation keeps the crystal's symmetry, so it could miss a gap that needs orbitals or charges to order, or atoms to pair.", "The remaining notes are on the crystal's structure and ground state.", "Without a U, r²SCAN can turn an insulating sulfide or selenide with moments into a metal, as r²SCAN did GaV₄S₈ in our tests, though most such metals had no gap in HSE06 either.", "r²SCAN can give a metal moments that are too large, or that the real one lacks, and can choose the wrong order."], "caution": "The crystal's structure or ground state is in some doubt; see the notes after the results.", "values": {"band_gap_eV": 0.0}, "structure": {"cell": {"a": 6.962, "c": 13.177}, "sites": [["Mn", "2a", 0, 0, 0], ["Ta", "2b", 0, 0, 0.25], ["Ta", "6h", 0.4882, 0.9764, 0.25], ["Se", "4f", "1/3", "2/3", 0.117], ["Se", "12k", 0.1698, 0.3396, 0.6266]], "relaxed_in": "r²SCAN", "starting_structure": "a guess, made by putting other elements into another crystal's structure, and relaxing or resizing it with learned potentials"}, "ground_state": {"method": "r²SCAN", "program": "dft", "energy_above_hull_meV_per_atom": 0, "band_gap_eV": 0.0, "band_gap_with_spin_orbit_eV": 0.0, "magnetic_order": "antiferromagnetic", "kind_of_order_is_decided_in_this_method": false}, "notes_on_the_results": {"notes": ["The remaining notes are on the crystal's structure and ground state.", "The magnetic order is undecided, since the lowest states are too close to rank with confidence."]}, "run_times": {"this_property": ["HSE06 single point with band energies, 2 runs (52 atoms, 4 k-points, bands at 3 k-points, spin-polarised): 3.2 to 6.7 min each on 32 vCPUs (Intel Xeon).", "PBEsol+U single point, 3 runs (52 atoms, 4 k-points, spin-polarised): 81 s to 1.9 min each on 4 vCPUs (Intel Xeon), summing to 4.7 min.", "PBEsol+U search for the lowest filling of the orbitals (52 atoms, 4 k-points, spin-polarised, light settings): 14 min on 16 vCPUs (Intel Xeon).", "Together these used 9.4 vCPU-hours."]}}